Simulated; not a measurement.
{"formula": "Y2NiAs", "space_group": "Amm2", "property": "optical response and colour of a metal", "method": {"name": "r²SCAN", "program": "dft", "known_error": "In our tests on 21 metals, its reflectance near 633 nm missed the measured one by 4 percentage points in the median, but by 19 to 28 in copper, TiN and AuAl₂, and in an earlier test by 38 in VN."}, "notes": ["The spectrum is that of independent particles, without local fields or spin–orbit coupling. The free electrons' damping isn't calculated, but taken as 0.1 eV. The transitions between bands are smeared by 0.1 eV, and their lifetimes, which would smooth peaks and dips, are left out.", "A reflectance is a flat surface's at normal incidence, and the colour is that of its mirror reflection in daylight. They and ε are means over polarisations. The film is free-standing and has that mean ε, and the sunlight is AM1.5G. The sphere is far smaller than the wavelength, and a value for a range is a mean over photon energy.", "The lowest plasmon is taken as the first energy at which ε₁ rises through zero with an ε₂ under 2, or under 5 if that zero is sharp. The strongest peak of energy loss can lie far higher. Over 8 eV ε₁ often grazes zero, so the plasmon can be many eV wide, and another zero could have counted. Its energy hasn't been tested against measurement."], "values": {"unscreened_plasma_energy_of_free_electrons_eV": 2.94, "least_unscreened_plasma_energy_over_polarisations_eV": 2.16, "polarisation_of_plasmon_and_onset": "along b", "lowest_plasmon_eV": 14.55, "interband_onset_eV": null, "reflectance_percent": {"450 nm": 42, "550 nm": 47, "633 nm": 45, "650 nm": 44}, "permittivity_at_633_nm": {"ε1": 5.3, "ε2": 15}, "interband_ε2": {"0.5 eV": 17, "0.75 eV": 17, "1 eV": 18, "1.25 eV": 13, "1.5 eV": 21, "2 eV": 15, "3 eV": 8.8, "5 eV": 9.0}, "colour_CIELAB": {"L*": 74, "a*": -2, "b*": 4, "C*": 4}, "sunlight_absorbed_by_an_opaque_piece_percent": 53, "daylight_through_a_10_nm_film_percent": 30, "width_of_hyperbolic_range_eV": 0.0, "absorption_of_a_small_sphere_in_water_um2_per_um3": {"400 to 700 nm": 18, "700 to 1350 nm": 6.1}, "mean_interband_ε2_from_800_to_2500_nm": 17}, "structure": {"cell": {"a": 4.063, "b": 3.958, "c": 10.621}, "sites": [["Y", "2a", 0, 0, 0], ["Y", "2b", 0.5, 0, 0.2804], ["Ni", "2a", 0, 0, 0.7235], ["As", "2b", 0.5, 0, 0.5691]], "relaxed_in": "r²SCAN", "starting_structure": "a calculated one from the Alexandria database"}, "ground_state": {"method": "r²SCAN", "program": "dft", "energy_above_hull_meV_per_atom": 91, "magnetic_order": "none"}, "notes_on_the_results": {"notes": ["The free electrons' plasma energy is 2.94 eV (2.5 along a, 3.8 along b and 2.2 along c). The plasmon is given for light polarised along b, where the crystal conducts best. That polarisation's ε₁ first rises through zero at 1.11 eV, but with an ε₂ of 7.7 that is too damped to count as a plasmon. The lowest zero that is sharp, or has little loss, is the plasmon at 14.55 eV.", "Up to 8 eV, the mean ε₂ of the transitions between bands has local peaks of 21 at 0.6 eV, 21 at 1.6 eV and 9.6 at 4.5 eV. For light polarised along b, the ε₂ of the transitions between bands is already over 1 at 0.3 eV, the lowest energy that is looked at, so no onset is given. A clear window, in which it stays under 1 just above the plasmon, is looked for only where the plasmon lies under 5 eV.", "At 633 nm, depending on the polarisation, it reflects 49% along a, 40% along b and 45% along c, a contrast of 9 points.", "The absorption of a small sphere of it in water has no strong, clear peak between 0.5 and 5 eV, but rises to 45 μm² per μm³ by 5 eV. The sphere's plasmon needs ε₁ near −3.5 and a small ε₂.", "From 0.35 eV to 1.10 eV, ε₁ is negative for one polarisation and positive for another, and that is the widest of several such stretches. But to count as hyperbolic it has to be larger in size than ε₂ in both, and no such range is 0.05 eV wide. Within that stretch it comes nearest at 0.76 eV, where ε is 19 + 15i along a, −16 + 18i along b and 4.9 + 24i along c."]}, "run_times": {"this_property": ["r²SCAN single point with independent-particle optics (4 atoms, 672 k-points, 336-point k-mesh for the optics, 68 bands, k·p interpolation between the k-points): 82 s on 4 vCPUs (Intel Xeon)."]}}